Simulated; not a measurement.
{"formula": "SbSeI", "space_group": "Pnma", "property": "relaxed structure and ground state", "method": {"name": "SCAN", "program": "VASP 6.6.1", "in_general": "The crystal is relaxed with density functional theory in VASP, a plane-wave PAW code, using SCAN, a meta-GGA functional, with spin. DFT starts from a learned potential's guess (PET-MAD or PET-OMat) where that lies near the starting structure, and from the starting structure too where the guess goes far. A few collinear magnetic orders are tried wherever a moment survives, and the relaxation keeps the starting symmetry unless such an order lowers it. All this is at 0 K, for perfectly ordered crystals, without zero-point energy, spin–orbit coupling, a Hubbard U or long-range dispersion forces. VASP gives the energies, forces and stresses, and our own optimiser moves the atoms and the cell, with the stress corrected for the finite cutoff.", "caveats": ["Spin–orbit coupling, which is left out, may narrow this gap. In our tests on 207 iodides, pooled over methods from PBE and r²SCAN to hybrids and G₀W₀, it took 0.2 eV off the gap in the median, and up to 0.5."]}, "structure": {"cell": {"a": 8.915, "b": 4.15, "c": 10.813}, "sites": [["Sb", "4c", 0.1075, 0.25, 0.1293], ["Se", "4c", 0.3335, 0.25, 0.4601], ["I", "4c", 0.0223, 0.25, 0.6801]], "relaxed_in": "SCAN", "starting_structure": "a measured one from the Crystallography Open Database", "before_relaxation": {"space_group": "Pnma", "cell": {"a": 8.698, "b": 4.127, "c": 10.412}, "sites": [["Sb", "4c", 0.1183, 0.25, 0.1285], ["Se", "4c", 0.3346, 0.25, 0.4518], ["I", "4c", 0.0156, 0.25, 0.6735]]}}, "values": {"volume_Å3_per_atom": 33.34, "density_g_per_cm3": 5.44, "formation_energy_eV_per_atom": -0.292, "band_gap_eV": 1.53, "least_direct_gap_eV": 1.58, "magnetic_order": "none"}, "measured": ["Measured at an unlisted temperature: a = 8.698 Å, b = 4.127 Å and c = 10.412 Å (Ibanez et al., Journal of Solid State Chemistry, 1983; COD 1008204). The relaxed volume is 7.0% larger. In the measured cell, the relaxed fractional coordinates put every atom within 0.10 Å of its measured place."], "notes_on_the_results": {"notes": ["Relaxed SbSeI: space group Pnma, 12 atoms in the primitive cell, 33.34 Å³ per atom, 5.44 g/cm³", "Neighbours: Sb has 3 Se (1 at 2.63 and 2 at 2.82 Å) and 2 I at 3.15 Å. Se has 3 Sb (1 at 2.63 and 2 at 2.82 Å). I has 2 Sb at 3.15 Å (83° apart). The shortest Sb–Sb distance is 3.97 Å.", "The strongest bonds, judged by their lengths, form chains, and the shortest contact between those is Se–I at 3.65 Å.", "Formation energy: −0.292 eV per atom, from rhombohedral Sb (space group R-3m), trigonal Se (space group P3_121) and solid I₂ (space group Cmce).", "Magnetism: no moments survive from a start with parallel spins.", "Band gap (SCAN): 1.53 eV, indirect, from a point near k = (0, 0.03, 0.42) to a point near k = (0.39, 0, 0.42). At their nearest, the two edges' k-points lie 0.28 Å⁻¹ apart. The least direct gap is 1.58 eV, at a point near k = (0.25, 0, 0.34). Spin–orbit coupling, which is left out, may narrow this gap. In our tests on 207 iodides, pooled over methods from PBE and r²SCAN to hybrids and G₀W₀, it took 0.2 eV off the gap in the median, and up to 0.5. Here k is in the reciprocal axes of the conventional cell."]}, "run_times": {"this_calculation": ["VASP, SCAN single point (12 atoms, 12 k-points, spin-polarised, light settings): 7.8 min on 4 vCPUs (AMD EPYC).", "The learned potential PET-OMat, finite-difference Hessian to precondition DFT's relaxation, 2 runs (12 atoms): 12 to 13 s each on 4 vCPUs.", "VASP, SCAN relaxation (12 atoms, 12 k-points, 6 steps): 29 min on 4 vCPUs (AMD EPYC).", "VASP, SCAN relaxation (12 atoms, 60 k-points, 6 steps): 13 min on 16 vCPUs (AMD EPYC).", "VASP, SCAN single point with band energies (12 atoms, 36 k-points, bands at 157 k-points): 12 min on 16 vCPUs (Intel Xeon).", "Together these used 9.3 vCPU-hours."]}}